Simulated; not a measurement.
{"formula": "RhPtCu2", "space_group": "C2/m", "property": "magnetic moments under pressure", "method": {"name": "r²SCAN, from cells of slightly less and more volume with the shape and atoms relaxed, at 0 K", "program": "dft", "known_error": "In our tests of r²SCAN on three strongly magnetic metals, the net moment's fall with pressure was within 12% of the measured one in two of them, but three times too small in YFe₂, and in 29 crystals whose d ln m/d ln V was 1 or more, another meta-GGA found no magnetic order in half, and typically differed by a factor of two in the rest."}, "notes": ["The values leave out spin–orbit coupling."], "caution": "The crystal's structure or ground state is in some doubt; see the notes after the results.", "structure": {"cell": {"a": 8.62, "b": 2.673, "c": 4.662, "beta": 100.25}, "sites": [["Rh", "2a", 0, 0, 0], ["Pt", "2d", 0, 0.5, 0.5], ["Cu", "4i", 0.2507, 0, 0.7556]], "relaxed_in": "r²SCAN", "starting_structure": "a calculated one from the Alexandria database"}, "values": {"log_moment_slope_with_log_volume": 17.1, "hydrostatic_bulk_modulus_GPa": 214}, "ground_state": {"method": "r²SCAN", "program": "dft", "energy_above_hull_meV_per_atom": 54, "magnetic_order": "antiferromagnetic", "kind_of_order_is_decided_in_this_method": false}, "notes_on_the_results": {"notes": ["With 2% less and more volume (steps of 0.02 in ln V), and the shape and atoms relaxed, in the same magnetic order, the pressure changes by +4.51 and −4.06 GPa, which is a bulk modulus of 214 GPa. Each 1% of volume changes a by 0.38%, b by 0.28% and c by 0.34%, and the angles too.", "The integral of the spin density's size, which is 0.06 μB per atom, changes by −37.53% when squeezed and by +30.75% when stretched, so d ln m/d ln V is 17.07.", "The remaining notes are on the crystal's structure and ground state.", "The magnetic order is undecided, since the lowest states are too close to rank with confidence. DFT often gives a metal weak moments that the real one lacks, so this one's may not be real.", "Spin–orbit coupling takes the ground state's largest spin moment from 0.23 to 0.16 μB."]}, "run_times": {"this_property": ["r²SCAN relaxation in a fixed cell, 9 runs (8 atoms, 960 k-points, spin-polarised): from 35 s (1 step) to 84 s (3 steps) on 16 vCPUs, summing to 8.4 min."]}}